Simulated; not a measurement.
{"material": "amorphous Hf₉₀Y₁₀ oxide", "nominal_atomic_percent": {"Hf": 30.51, "O": 66.1, "Y": 3.39}, "how_its_cells_were_made": "The learned potential PET-MAD-S 1.6 cooled 6 melts of about 100 atoms (starting temperature 4300 to 4500 K) at 95 to 280 K/ps, with its pressure corrected to DFT's, to 45% of their starting temperature, and then to 300 K in a few ps. VASP, in r²SCAN+rVV10 without spin, then relaxed each glass's atoms and volume at 0 K. Springs kept the hot anions from pairing. So fast a quench leaves more disorder than a real glass has, and the composition may really crystallise or unmix.", "cell": "Number 4 of 6. One cell's values scatter about the glass's.", "atoms_in_the_cell": {"Hf": 30, "O": 66, "Y": 4}, "structure": {"method": "A learned potential's quench, last relaxed in r²SCAN+rVV10 by our DFT code.", "cubic_cell_side_angstrom": 10.904, "positions_angstrom": {"Hf": [[0.57, 1.02, 9.85], [8.78, 7.63, 2.41], [5.26, 10.56, 3.37], [3.51, 1.87, 9.06], [9.5, 4.73, 3.67], [2.77, 5.68, 6.93], [10.54, 10.39, 2.78], [1.45, 6.88, 2.2], [2.3, 10.41, 1.32], [10.5, 0.22, 6.39], [4.67, 10.0, 10.17], [9.84, 6.0, 7.23], [6.61, 4.75, 2.58], [9.03, 2.6, 0.48], [7.85, 5.97, 10.05], [4.27, 7.41, 4.68], [3.46, 4.63, 3.22], [0.31, 7.68, 5.04], [0.8, 2.81, 2.46], [6.07, 3.89, 7.23], [3.36, 1.94, 5.59], [2.51, 7.41, 10.02], [7.53, 0.23, 8.72], [8.98, 3.16, 8.22], [5.45, 7.83, 7.74], [5.59, 2.04, 0.85], [4.5, 4.86, 9.72], [7.77, 10.35, 1.04], [0.41, 3.25, 6.0], [5.04, 7.44, 1.41]], "O": [[3.88, 0.4, 4.48], [9.68, 2.09, 6.59], [9.15, 0.9, 2.01], [0.42, 10.78, 8.19], [10.49, 5.07, 5.34], [3.38, 8.78, 0.56], [6.92, 7.23, 8.82], [1.24, 8.39, 8.92], [4.2, 0.41, 1.53], [7.15, 2.22, 7.92], [9.8, 8.73, 3.87], [7.29, 9.0, 2.8], [4.48, 8.7, 3.12], [6.56, 6.09, 0.97], [0.93, 7.2, 0.33], [8.91, 7.03, 0.53], [6.69, 10.9, 4.76], [5.98, 8.06, 5.77], [2.14, 7.25, 4.14], [10.54, 6.53, 3.08], [9.83, 3.87, 1.91], [5.24, 1.01, 9.92], [6.0, 9.24, 0.56], [2.75, 0.17, 10.15], [1.25, 0.78, 2.6], [5.14, 2.96, 5.74], [2.67, 5.67, 8.98], [4.96, 3.52, 2.47], [10.52, 2.86, 4.08], [0.96, 6.62, 6.74], [4.55, 6.77, 10.42], [9.37, 7.52, 6.05], [2.55, 2.93, 3.86], [7.98, 6.09, 3.39], [6.02, 9.84, 8.5], [2.28, 3.8, 6.44], [9.49, 9.32, 1.4], [4.92, 5.8, 7.53], [3.72, 5.46, 5.06], [8.6, 10.45, 7.13], [6.56, 0.85, 2.31], [9.52, 6.72, 9.0], [0.76, 9.45, 5.8], [8.07, 4.75, 7.2], [8.44, 9.91, 10.04], [7.42, 1.21, 10.85], [1.66, 2.44, 9.1], [9.61, 0.14, 4.53], [9.51, 1.6, 9.47], [3.32, 6.27, 1.73], [3.47, 0.79, 7.36], [7.19, 3.35, 1.21], [0.55, 10.4, 0.3], [3.46, 7.77, 6.51], [0.23, 2.25, 0.58], [3.84, 8.7, 8.84], [6.4, 4.57, 9.39], [5.25, 6.18, 3.23], [7.74, 3.69, 3.97], [1.55, 4.72, 2.42], [1.24, 1.38, 5.88], [4.12, 3.21, 10.82], [4.34, 3.46, 8.2], [10.67, 4.17, 7.75], [8.89, 4.12, 10.04], [1.25, 9.03, 2.45]], "Y": [[8.03, 1.54, 3.95], [10.25, 8.49, 10.2], [7.94, 9.18, 5.29], [2.27, 9.65, 7.46]]}}, "density": {"method": "The volume that VASP's r²SCAN+rVV10 gave after the learned potential's quench.", "known_error": "It was 4% from the measured density (root mean square) in 45 oxide glasses and dense films.", "g_per_cm3": 8.67}, "thermal_conductivity": {"method": "Calculated by the harmonic theory of Allen and Feldman, in r²SCAN+rVV10 without spin, by our plane-wave PAW DFT code. That relaxed the cell's atoms again at its volume, to 0.003 eV/Å, and found its force constants by perturbation theory, at 500 eV and Γ. They were interpolated to 4×4×4 wavevectors, with the long-ranged forces of the Born charges. A mode's diffusivity sums its couplings to the others by the heat flux, and we gave that sum's delta function a Gaussian's standard deviation of 1.1 meV, which is four spacings of the lower half of the modes. The modes have Bose–Einstein statistics, and the structure is frozen at every temperature. Anharmonicity, the long free paths of sound waves, any electrons' heat and a film's interfaces are left out.", "known_error": "It usually reads low, and it failed its check on films. For about 55 bulk oxide glasses at room temperature, it gave a median 0.8 of the measured value, and 0.65 to 1.1 for eight in ten. About a quarter of those were measured as diffusivities, which we multiplied by our own heat capacities. For 19 oxide and nitride films the median was 0.8 too, but that range was 0.5 to 1.6, and it predicted the changes between one laboratory's films no better than assuming none. In–Zn and In–Ga–Zn oxides read 0.45 to 0.75, and no oxide of Hf or Zr could be checked. Other temperatures are nearly unchecked, and the cold values can be much lower still, as Si₃N₄'s was at 100 K.", "at_300_k_w_per_m_k": 0.814, "along_x_y_and_z_at_300_k_w_per_m_k": [0.858, 0.818, 0.766], "by_temperature_w_per_m_k": {"100 K": 0.406, "150 K": 0.555, "200 K": 0.67, "250 K": 0.754, "300 K": 0.814, "400 K": 0.889, "500 K": 0.93, "600 K": 0.955}}, "dielectric_response": {"method": "Perturbation theory in r²SCAN+rVV10 by our DFT code, on a shifted 2×2×2 mesh, with the ions' part from the harmonic modes at Γ. One soft mode can dominate that part in a cell.", "known_error": "These weren't themselves checked against measurements. In 356 oxide cells both constants were a median 2% above those of a method in VASP, whose static constant erred by about 25% against measured oxides. That one was 1.6 to 1.8 times too high for five of nine films with much La or Zr, and only 0.4 to 0.6 of the four highest measured constants, those of Nb₂O₅, SrTa₂O₆, LaLuO₃ and a bismuth borate.", "electronic_dielectric_constant": 4.17, "static_dielectric_constant": 17.8, "mean_born_charges_e": {"Hf": 4.89, "O": -2.47, "Y": 4.0}}, "notes_on_the_results": {"remarks": ["1 of the 6 melts showed Bragg peaks at first, and ended amorphous only when cooled again, faster."]}, "run_times": ["r²SCAN+rVV10 relaxation, perturbation theory with a field and Allen–Feldman sums in our DFT code (100 atoms): 906 s on 16 vCPUs (AMD EPYC)."]}